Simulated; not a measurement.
{"material": "amorphous Mg₀.₆Lu₀.₄O₁.₀₃N₀.₁₁ on Ge", "family": "amorphous insulators on silicon, germanium and other cubic channels", "design": {"channel": "Ge", "host": "Mg", "guest": "Lu", "share": 0.4, "nitrogen": 0.1}, "what": "one cell of amorphous Mg₀.₆Lu₀.₄O₁.₀₃N₀.₁₁", "formula": "Lu22Mg33N6O57", "method": "Quenched from the melt with the learned potential PET-MAD, which also gave the vibrations, and relaxed with its cell in r²SCAN (our DFT code). The gap with vibrations is from one snapshot, so its difference from the gap at rest is noisy. A gap is at Γ. It passes over one filled level for every 20 anions, and up to as many empty ones that are spread over fewer than ten atoms. The optical permittivity is from r²SCAN in VASP.", "check_against_measurements": {"summary": "This method failed its check, against internal photoemission from one group on 12 channels and photoemission from seven groups on silicon. Between channels, a change in the insulator's conduction edge over the channel's valence edge was 0.68 eV off (root mean square), where 0.5 was allowed and predicting no change gives 0.70. A change of insulator was 0.69 eV off for electrons, against 0.64, and 0.87 for holes, against 0.92. Without silica, both were about twice as far off as predicting no change. Against internal photoemission, the conduction edges of insulators other than silica lay 0.5 eV too low on silicon, on average, and 0.5 eV too high on germanium. Barriers for holes were 0.7 eV too high on average, and Al₂O₃'s and HfO₂'s on silicon 0.9 to 2.3 eV too high. Nine of the alloy channels weren't compared, SiGe among them. The channel's gap, which the barrier for electrons subtracts, is unchecked, as are the density, the permittivity and the bonds.", "properties": {}}, "caveats": ["By our own rule, a cell is partly crystallised if its cations' strongest Bragg peak is over half a perfect crystal's. Glassy ones have 0.15 to 0.4 of it, and some lie between.", "The hybrid's gaps of these glasses can miss those of real films by about 2 eV either way. Silica's is 9.9 eV against a measured 8.9 (Afanas'ev and Stesmans, 2000)."], "quench_ps": 14.7, "partly_crystallised": false, "density_g_cm3": 6.334, "optical_permittivity_zz": 3.587, "gap_ev": {"r2scan": 3.013, "hse06": 3.839, "dielectric_dependent_pbe0": 4.797, "dielectric_dependent_pbe0_with_vibrations": 4.497}, "cations": {"Lu": {"anions_around": 6.0, "median_bond_angstrom": 2.24}, "Mg": {"anions_around": 4.606, "median_bond_angstrom": 2.045}}, "largest_force_left_ev_angstrom": 0.024, "structure_from_learned_potential": {"lattice_angstrom": [[11.387, 0.0, 0.0], [0.0, 11.387, 0.0], [0.0, 0.0, 11.387]], "sites_fractional": [["Lu", 0.8857, 0.2846, 0.2301], ["O", 0.8998, 0.0354, 0.9178], ["Lu", 0.0566, 0.4273, 0.0206], ["O", 0.9758, 0.0998, 0.2342], ["O", 0.1652, 0.2868, 0.9666], ["O", 0.3041, 0.6457, 0.6281], ["O", 0.444, 0.3694, 0.2211], ["Mg", 0.6105, 0.3461, 0.1705], ["O", 0.6061, 0.4084, 0.7322], ["Lu", 0.8549, 0.7483, 0.4106], ["O", 0.5025, 0.7548, 0.7648], ["Mg", 0.7782, 0.1165, 0.0197], ["O", 0.922, 0.254, 0.0454], ["N", 0.5029, 0.1099, 0.391], ["Mg", 0.6029, 0.9865, 0.8243], ["O", 0.1873, 0.435, 0.1615], ["O", 0.8519, 0.3878, 0.5981], ["O", 0.5219, 0.5605, 0.9094], ["O", 0.7199, 0.8618, 0.8281], ["O", 0.1258, 0.318, 0.6687], ["O", 0.6811, 0.9214, 0.3417], ["O", 0.3037, 0.4952, 0.8117], ["O", 0.9688, 0.5988, 0.401], ["O", 0.1858, 0.9592, 0.3454], ["O", 0.3662, 0.3118, 0.5023], ["Lu", 0.9193, 0.6312, 0.8618], ["Mg", 0.3754, 0.5017, 0.971], ["O", 0.2355, 0.7856, 0.8288], ["Lu", 0.3827, 0.8253, 0.6161], ["Lu", 0.7889, 0.5596, 0.153], ["Mg", 0.0828, 0.1373, 0.6871], ["Mg", 0.4963, 0.1737, 0.9448], ["Mg", 0.8867, 0.8673, 0.9687], ["O", 0.066, 0.8923, 0.0151], ["Mg", 0.3318, 0.0608, 0.7599], ["O", 0.0385, 0.5962, 0.6793], ["Mg", 0.3337, 0.506, 0.2342], ["Mg", 0.5001, 0.3522, 0.6043], ["O", 0.5636, 0.8529, 0.5451], ["O", 0.743, 0.9806, 0.1159], ["Mg", 0.112, 0.9087, 0.8328], ["Lu", 0.061, 0.1226, 0.9905], ["Lu", 0.9222, 0.2189, 0.5134], ["O", 0.5891, 0.7749, 0.0787], ["Mg", 0.8672, 0.4668, 0.437], ["O", 0.748, 0.6237, 0.7703], ["N", 0.6725, 0.2209, 0.907], ["O", 0.6933, 0.4373, 0.0468], ["Mg", 0.6684, 0.2479, 0.3871], ["O", 0.7956, 0.1279, 0.4185], ["Lu", 0.6465, 0.0278, 0.5004], ["O", 0.7156, 0.68, 0.2871], ["O", 0.4507, 0.9027, 0.2568], ["Lu", 0.2677, 0.3136, 0.8076], ["Lu", 0.6168, 0.5495, 0.3921], ["Mg", 0.392, 0.8363, 0.8878], ["Mg", 0.1919, 0.6251, 0.7692], ["Lu", 0.6514, 0.7026, 0.9235], ["Lu", 0.5725, 0.0433, 0.2148], ["N", 0.7281, 0.411, 0.3206], ["O", 0.5038, 0.5222, 0.5475], ["Mg", 0.3414, 0.0092, 0.0542], ["Lu", 0.7164, 0.2334, 0.7167], ["Lu", 0.6898, 0.7669, 0.6583], ["O", 0.3264, 0.8419, 0.0473], ["O", 0.9469, 0.4671, 0.1702], ["Mg", 0.0009, 0.7932, 0.644], ["O", 0.2133, 0.5266, 0.4054], ["O", 0.3285, 0.6075, 0.0895], ["O", 0.096, 0.7872, 0.503], ["O", 0.3585, 0.7858, 0.4358], ["N", 0.4412, 0.0077, 0.8882], ["O", 0.2438, 0.2437, 0.3101], ["O", 0.4575, 0.6174, 0.3125], ["O", 0.8414, 0.8441, 0.5813], ["O", 0.1704, 0.088, 0.8319], ["O", 0.0932, 0.1444, 0.4964], ["Mg", 0.7317, 0.501, 0.6552], ["Mg", 0.5827, 0.3968, 0.9066], ["O", 0.9915, 0.3432, 0.3879], ["Mg", 0.9896, 0.4215, 0.7065], ["Mg", 0.1303, 0.1222, 0.3118], ["Mg", 0.1446, 0.9682, 0.5247], ["O", 0.0978, 0.5899, 0.9321], ["O", 0.4134, 0.3316, 0.9588], ["Mg", 0.8243, 0.0174, 0.2773], ["Mg", 0.3598, 0.9755, 0.3885], ["O", 0.6878, 0.0472, 0.6872], ["O", 0.9008, 0.8586, 0.2668], ["O", 0.9609, 0.8102, 0.8124], ["O", 0.4018, 0.22, 0.7198], ["O", 0.7381, 0.6182, 0.5225], ["Mg", 0.2008, 0.7842, 0.3684], ["O", 0.9206, 0.4341, 0.8651], ["Mg", 0.41, 0.2557, 0.3449], ["Mg", 0.3632, 0.6021, 0.4691], ["Lu", 0.8642, 0.9806, 0.7391], ["Lu", 0.2919, 0.2677, 0.1195], ["O", 0.9031, 0.166, 0.692], ["O", 0.0476, 0.9641, 0.6706], ["Mg", 0.0787, 0.5361, 0.2736], ["N", 0.3172, 0.0007, 0.5856], ["Lu", 0.0624, 0.9139, 0.1997], ["O", 0.7043, 0.1994, 0.2041], ["Lu", 0.1814, 0.7249, 0.0329], ["Lu", 0.4356, 0.7434, 0.1604], ["Mg", 0.1029, 0.6145, 0.5181], ["Lu", 0.4571, 0.5724, 0.7295], ["N", 0.8252, 0.6984, 0.0224], ["O", 0.1351, 0.7307, 0.2187], ["O", 0.1959, 0.089, 0.1184], ["O", 0.4441, 0.137, 0.1112], ["Lu", 0.185, 0.3314, 0.4687], ["Mg", 0.7357, 0.8168, 0.1703], ["O", 0.6181, 0.2372, 0.5546], ["Mg", 0.807, 0.3424, 0.9536], ["Mg", 0.5411, 0.8149, 0.3788], ["Mg", 0.4101, 0.1503, 0.5567]]}, "structure_after_r2scan": {"lattice_angstrom": [[11.214, -0.157, 0.169], [-0.157, 11.475, 0.022], [0.169, 0.022, 11.51]], "sites_fractional": [["Lu", 0.8798, 0.2785, 0.2279], ["O", 0.9049, 0.0353, 0.9111], ["Lu", 0.0572, 0.4287, 0.0201], ["O", 0.9763, 0.1077, 0.2367], ["O", 0.1644, 0.2881, 0.9704], ["O", 0.2947, 0.6367, 0.6252], ["O", 0.4421, 0.3708, 0.2167], ["Mg", 0.6119, 0.3444, 0.1753], ["O", 0.6049, 0.41, 0.7346], ["Lu", 0.8796, 0.7423, 0.415], ["O", 0.4965, 0.7546, 0.7603], ["Mg", 0.7815, 0.1138, 0.0157], ["O", 0.9191, 0.25, 0.0432], ["N", 0.5092, 0.1117, 0.3837], ["Mg", 0.6027, 0.9937, 0.822], ["O", 0.184, 0.4232, 0.1642], ["O", 0.8507, 0.3855, 0.6015], ["O", 0.521, 0.5639, 0.9113], ["O", 0.7129, 0.8648, 0.8279], ["O", 0.1292, 0.3236, 0.6695], ["O", 0.6727, 0.9175, 0.3334], ["O", 0.2991, 0.4974, 0.8198], ["O", 0.981, 0.5865, 0.4038], ["O", 0.1824, 0.9703, 0.3527], ["O", 0.3769, 0.3118, 0.4962], ["Lu", 0.9182, 0.6317, 0.8615], ["Mg", 0.3718, 0.5017, 0.9771], ["O", 0.2378, 0.7995, 0.7996], ["Lu", 0.3707, 0.8236, 0.6181], ["Lu", 0.7917, 0.5597, 0.1485], ["Mg", 0.079, 0.144, 0.6867], ["Mg", 0.497, 0.1753, 0.9456], ["Mg", 0.8869, 0.8704, 0.9728], ["O", 0.0687, 0.895, 0.0116], ["Mg", 0.3328, 0.0671, 0.7537], ["O", 0.0352, 0.5977, 0.6821], ["Mg", 0.3289, 0.5022, 0.2394], ["Mg", 0.501, 0.357, 0.6067], ["O", 0.56, 0.8433, 0.541], ["O", 0.757, 0.9748, 0.1131], ["Mg", 0.1096, 0.9135, 0.8294], ["Lu", 0.0621, 0.1242, 0.9872], ["Lu", 0.9175, 0.2205, 0.5114], ["O", 0.5948, 0.7681, 0.0937], ["Mg", 0.8622, 0.4651, 0.4412], ["O", 0.7457, 0.6274, 0.7725], ["N", 0.6747, 0.2144, 0.902], ["O", 0.6931, 0.433, 0.0471], ["Mg", 0.6596, 0.2407, 0.3916], ["O", 0.7931, 0.1264, 0.4156], ["Lu", 0.6436, 0.0166, 0.4951], ["O", 0.7398, 0.672, 0.2905], ["O", 0.4369, 0.9038, 0.2561], ["Lu", 0.2664, 0.3135, 0.8106], ["Lu", 0.6236, 0.5526, 0.3939], ["Mg", 0.389, 0.8426, 0.8738], ["Mg", 0.1893, 0.6266, 0.7706], ["Lu", 0.651, 0.7085, 0.9293], ["Lu", 0.5734, 0.0395, 0.2108], ["N", 0.7219, 0.4039, 0.3276], ["O", 0.5055, 0.5274, 0.5518], ["Mg", 0.3428, 0.0055, 0.0486], ["Lu", 0.7141, 0.2319, 0.7135], ["Lu", 0.6863, 0.7644, 0.6562], ["O", 0.3317, 0.8365, 0.0326], ["O", 0.9436, 0.46, 0.1692], ["Mg", 0.0009, 0.7929, 0.6476], ["O", 0.2203, 0.5125, 0.4056], ["O", 0.32, 0.6051, 0.0965], ["O", 0.0834, 0.7833, 0.4985], ["O", 0.3482, 0.7819, 0.4403], ["N", 0.4374, 0.0139, 0.8824], ["O", 0.2451, 0.2412, 0.3127], ["O", 0.4657, 0.6271, 0.3158], ["O", 0.8421, 0.8442, 0.582], ["O", 0.1703, 0.0999, 0.8258], ["O", 0.091, 0.1495, 0.502], ["Mg", 0.735, 0.5037, 0.6596], ["Mg", 0.5815, 0.4018, 0.9082], ["O", 0.9933, 0.3432, 0.3838], ["Mg", 0.99, 0.4227, 0.7071], ["Mg", 0.121, 0.1289, 0.3265], ["Mg", 0.1463, 0.9776, 0.5276], ["O", 0.0972, 0.5955, 0.9335], ["O", 0.4122, 0.331, 0.9588], ["Mg", 0.8264, 0.0142, 0.2774], ["Mg", 0.3591, 0.9879, 0.3893], ["O", 0.6861, 0.044, 0.6788], ["O", 0.9095, 0.8637, 0.2748], ["O", 0.9588, 0.8109, 0.813], ["O", 0.3988, 0.2282, 0.7146], ["O", 0.7479, 0.6135, 0.5242], ["Mg", 0.1964, 0.7965, 0.3683], ["O", 0.9225, 0.4341, 0.8668], ["Mg", 0.4129, 0.2547, 0.3398], ["Mg", 0.3653, 0.6019, 0.4697], ["Lu", 0.8616, 0.98, 0.7372], ["Lu", 0.2909, 0.2637, 0.121], ["O", 0.9005, 0.1668, 0.6888], ["O", 0.0487, 0.9676, 0.6706], ["Mg", 0.0717, 0.485, 0.2916], ["N", 0.325, 0.0046, 0.5809], ["Lu", 0.0716, 0.9293, 0.1953], ["O", 0.703, 0.196, 0.1975], ["Lu", 0.1765, 0.728, 0.0385], ["Lu", 0.428, 0.7452, 0.1606], ["Mg", 0.1123, 0.6124, 0.5219], ["Lu", 0.4553, 0.5736, 0.7328], ["N", 0.8271, 0.6972, 0.0208], ["O", 0.1492, 0.7601, 0.2149], ["O", 0.1958, 0.0846, 0.1117], ["O", 0.4454, 0.1336, 0.1102], ["Lu", 0.1955, 0.3287, 0.4778], ["Mg", 0.7411, 0.8144, 0.1834], ["O", 0.6089, 0.2316, 0.5594], ["Mg", 0.8056, 0.3374, 0.9532], ["Mg", 0.5238, 0.809, 0.3775], ["Mg", 0.428, 0.1558, 0.5543]]}, "run_times": ["r²SCAN and HSE06 on the channel's crystal in our DFT code (8 atoms): 44 s on 16 vCPUs (Intel Xeon).", "melt, quench and vibrations of the glass with PET-MAD, 6 runs (118 atoms): 1,874 to 3,359 s each on 4 vCPUs (AMD EPYC, Intel Xeon).", "r²SCAN relaxation of the glass in our DFT code, 6 runs (118 atoms): 185 to 870 s each on 16 vCPUs (AMD EPYC, Intel Xeon).", "levels of the glass in our DFT code, once with HSE06 and twice with dielectric-dependent PBE0, 6 runs (118 atoms): 615 to 1,138 s each on 16 vCPUs (AMD EPYC, Intel Xeon).", "melt and quench of the insulator on the channel with PET-MAD, 10 runs (247 atoms): 731 to 3,007 s each on 16 vCPUs (AMD EPYC, Intel Xeon).", "r²SCAN relaxation of the stack in our DFT code, 10 runs (247 atoms): 397 to 1,429 s each on 16 vCPUs (AMD EPYC, Intel Xeon)."]}